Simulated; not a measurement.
{"formula": "Li2CeNpSe4", "space_group": "P2/m", "property": "effective masses", "method": {"name": "r²SCAN without spin–orbit coupling or phonons, as the bare bands' conductivity masses, averaged over each edge's carriers at 300 K", "program": "The DFT code and BoltzTraP2 26.3.1"}, "notes": ["A carrier's mass is the harmonic mean over directions.", "The distance to the next band is the least at one k-point, among the states within 0.1 eV of the edge.", "A density-of-states mass is that of one band with both spins which would hold as many carriers.", "The moments are held in their order, which a real crystal may have lost at 300 K. Another order, even of nearly the same energy, can halve or double a heavy mass.", "Values are capped at 50 mₑ. A heavier mass is only rough, and the interpolation's noise can make it far too light.", "In reality an actinide's 5f bands are much changed by spin–orbit coupling and by correlation, which are left out, so the figures for any edge that is made of them are only a rough guide.", "Coordinates of k are in the reciprocal axes of the conventional cell.", "The remaining notes are on the crystal's structure and ground state.", "r²SCAN leaves the 4f electron of trivalent Ce at the Fermi level, which can make an insulator a metal. A partly filled 4f shell has several states in r²SCAN, and a calculation can end in one that is up to 0.1 eV per atom above the lowest.", "A partly filled 5f shell has several states in r²SCAN, and a calculation can end in one that is up to 0.1 eV per atom above the lowest, with another gap and another ranking of the magnetic orders.", "The ground state's moments on neptunium are the spins alone, without the orbital moments that spin–orbit coupling brings. The real moments on neptunium, and their order, may be quite different, or they may vanish.", "r²SCAN puts the filled 5f levels of neptunium too high and the empty ones too low, so the real gap may be much wider than r²SCAN's.", "r²SCAN can choose the wrong magnetic order, or give one to a crystal that really has none."], "caution": "Some of these results are doubtful; see the notes after them.", "values": {"electron_mass_mₑ": 0.52, "electron_masses_by_direction_mₑ": {"along b": 0.47, "at 15° from c": 0.48, "at 15° from the normal to the bc plane": 0.65}, "electron_density_of_states_mass_mₑ": 0.46, "effective_density_of_conduction_states_at_300_K_per_cm3": 8e+18, "conduction_bottom_at": "zone-boundary point k = (0.5, 0.5, −0.5)", "distance_to_the_next_conduction_band_of_its_spin_eV": 0.03, "distance_to_the_conduction_bottom_of_the_other_spin_eV": 0.42, "hole_mass_mₑ": "over 50", "hole_masses_by_direction_mₑ": {"along b": 22, "at 16° from [10−1]": "over 50", "at 12° from [101]": "over 50"}, "hole_density_of_states_mass_mₑ": 16, "effective_density_of_valence_states_at_300_K_per_cm3": 1.6e+21, "valence_top_at": "zone-boundary point k = (0, 0.5, 0.5)", "distance_to_the_next_valence_band_of_its_spin_eV": 0.0, "distance_to_the_valence_top_of_the_other_spin_eV": 1.56}, "structure": {"cell": {"a": 6.95, "b": 4.219, "c": 7.314, "beta": 110.44}, "sites": [["Li", "1a", 0, 0, 0], ["Li", "1f", 0, 0.5, 0.5], ["Ce", "1e", 0.5, 0.5, 0], ["Np", "1g", 0.5, 0, 0.5], ["Se", "2m", 0.242, 0, 0.7446], ["Se", "2n", 0.2431, 0.5, 0.2503]], "relaxed_in": "r²SCAN", "starting_structure": "a calculated one from the Alexandria database"}, "ground_state": {"method": "r²SCAN", "program": "dft", "energy_above_hull_meV_per_atom": 3, "magnetic_order": "ferromagnetic", "kind_of_order_is_decided_in_this_method": false}, "notes_on_the_results": {"notes": ["The valence band comes within 0.02 eV of its top at the zone-boundary point k = (0.5, 0.5, −0.5) too.", "Holes, whose edge lies at the zone-boundary point k = (0, 0.5, 0.5): 21.5 mₑ along b, 240 at 16° from [10−1] and 390 at 12° from [101], with a harmonic mean of 56. Their band comes within 0.02 eV of that edge at the zone-boundary point k = (0.5, 0.5, −0.5), where the gap counts as direct. Their density-of-states mass, that of one band with both spins which would hold as many carriers as all their valleys do, is 15.9 mₑ. At the edge's own wavevector, the next band of its spin lies 0.50 eV lower. Among the states within 0.1 eV of the edge, that vertical distance falls to zero. The other spin's edge lies about 1.56 eV lower.", "HSE06 puts the valence top at zone-boundary point k = (0.5, 0, 0), so the holes' masses may differ from these.", "The gap of these bands, 0.57 eV, is well under HSE06's, 1.37, so their edges may be other states than the real ones, or have other shapes.", "The conduction band may be cerium's 4f, which r²SCAN misplaces.", "The remaining notes are on the crystal's structure and ground state.", "The magnetic order is undecided, since the states that were compared may fill their orbitals differently."], "on_the_method": {"known_error": "We have no test on magnets or on bands as narrow as its holes', whose masses depend strongly on the functional, and whose real carriers often hop as small polarons."}}, "run_times": {"this_property": ["r²SCAN single point with band energies, 7 runs (8 atoms, 200 k-points, spin-polarised): from 2.1 min (bands at 78 k-points) to 4.0 min (bands at 255 k-points) on 16 vCPUs (Intel Xeon), summing to 24 min.", "BoltzTraP2, band interpolation and Boltzmann transport (8 atoms, 9 bands, 578 irreducible k-points): 38 s on 4 vCPUs (Intel Xeon).", "Together these used 6.4 vCPU-hours."]}}